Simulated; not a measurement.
{"material": "amorphous Al₁O₁.₂₉N₀.₁₄ on InP", "family": "amorphous insulators on silicon, germanium and other cubic channels", "design": {"channel": "InP", "host": "Al", "guest": null, "share": 0.1, "nitrogen": 0.1}, "what": "one periodic stack of amorphous Al₁O₁.₂₉N₀.₁₄ and InP(001), with two interfaces", "formula": "Al72In48N12O102P40", "method": "A stack is periodic, with two abrupt interfaces on InP(001), and has no native oxide, interlayer, hydrogen or fixed charge. Both of the channel's faces end in In. The insulator has just enough extra anions to take the electrons of the faces' cut bonds. The insulator was melted and quenched between the faces by the learned potential PET-MAD, with every mass set to 25 u, under restraints that keep the channel whole, its back bonds free of anions, the anions apart and the film unpolarised. Then r²SCAN relaxed it for up to about eight steps at one k-point, with the channel's inner planes held, and lined up the two sides by the potentials at their atoms. The insulator's edges are medians over 6 cells of the glass alone, which PET-MAD quenched and r²SCAN relaxed. They are from PBE0 with 1/ε∞ of exact exchange, in one snapshot of PET-MAD's zero-point and 300 K vibrations. The channel's edges are HSE06's at r²SCAN's lattice, with the valence edge raised as spin–orbit coupling raises r²SCAN's. The code is our DFT code, but for the channel's lattice and spin–orbit shift and the glass's ε∞, which are VASP's.", "check_against_measurements": {"summary": "This method failed its check, against internal photoemission from one group on 12 channels and photoemission from seven groups on silicon. Between channels, a change in the insulator's conduction edge over the channel's valence edge was 0.68 eV off (root mean square), where 0.5 was allowed and predicting no change gives 0.70. A change of insulator was 0.69 eV off for electrons, against 0.64, and 0.87 for holes, against 0.92. Without silica, both were about twice as far off as predicting no change. Against internal photoemission, the conduction edges of insulators other than silica lay 0.5 eV too low on silicon, on average, and 0.5 eV too high on germanium. Barriers for holes were 0.7 eV too high on average, and Al₂O₃'s and HfO₂'s on silicon 0.9 to 2.3 eV too high. Nine of the alloy channels weren't compared, SiGe among them. The channel's gap, which the barrier for electrons subtracts, is unchecked, as are the density, the permittivity and the bonds.", "properties": {}}, "caveats": ["The potential feels no long-range field, and it sets where the ions near the interface end up, and so the interface's dipole. Melting eight pairs again in r²SCAN moved their mean barriers by up to 0.7 eV, and the standard errors leave that out.", "A stack has a gap if r²SCAN gives it over 0.3 eV at its one k-point. The others are averaged in, and the mean is unsound if they are the majority.", "By our own rule, a cell is partly crystallised if its cations' strongest Bragg peak is over half a perfect crystal's. Glassy ones have 0.15 to 0.4 of it, and some lie between.", "The hybrid's gaps of these glasses can miss those of real films by about 2 eV either way. Silica's is 9.9 eV against a measured 8.9 (Afanas'ev and Stesmans, 2000)."], "against_photoemission": "This very pair wasn't compared. In the check's Al₂O₃ on InP, the insulator's conduction edge over the channel's valence edge is within 0.1 eV of one group's measured value, and the barrier for holes is 1.08 eV above what follows from that group's gap of the insulator. Nitrogen moves the valence edge, and this design may miss by another amount.", "this_stack": {"electron_barrier_ev": 3.14, "hole_barrier_ev": 2.009, "r2scan_gap_at_one_k_point_ev": 1.269}, "mean_of_all_stacks": {"electron_barrier_ev": 2.608, "hole_barrier_ev": 2.542, "percent_with_a_gap": 90.0}, "partly_crystallised": false, "strongest_bragg_peak_of_the_cations": 0.168, "mean_atom_of_the_channel_faces": {"bonds_to_insulator_anions": 2.312, "bonds_to_insulator_cations": 0.625, "bonds_along_the_face": 0.0, "share_with_under_four_bonds": 0.0}, "largest_force_left_ev_angstrom": 0.053, "quench_ps": 14.1, "structure_from_learned_potential": {"lattice_angstrom": [[11.81, 0.0, 0.0], [0.0, 11.81, 0.0], [0.0, 0.0, 32.446]], "sites_fractional": [["In", 0.0015, 0.0227, 0.4564], ["In", 0.2262, 0.2598, 0.4469], ["In", 0.9595, 0.5131, 0.4563], ["In", 0.2418, 0.7578, 0.4517], ["In", 0.4729, 0.9835, 0.4463], ["In", 0.7348, 0.2293, 0.4591], ["In", 0.4692, 0.4701, 0.4458], ["In", 0.782, 0.7915, 0.4596], ["P", 0.1053, 0.3933, 0.4059], ["P", 0.3573, 0.1275, 0.4074], ["P", 0.117, 0.8847, 0.4093], ["P", 0.3661, 0.6258, 0.4092], ["P", 0.6236, 0.3642, 0.4111], ["P", 0.8649, 0.1235, 0.4088], ["P", 0.6234, 0.8672, 0.4106], ["P", 0.8584, 0.6398, 0.4075], ["In", 0.9951, 0.2494, 0.3644], ["In", 0.2442, 0.997, 0.3619], ["In", 0.9988, 0.7509, 0.3635], ["In", 0.2449, 0.4978, 0.3623], ["In", 0.4958, 0.2445, 0.3637], ["In", 0.7443, 0.9948, 0.3641], ["In", 0.5001, 0.746, 0.364], ["In", 0.7459, 0.4971, 0.3642], ["P", 0.125, 0.125, 0.3185], ["P", 0.375, 0.375, 0.3185], ["P", 0.125, 0.625, 0.3185], ["P", 0.375, 0.875, 0.3185], ["P", 0.625, 0.125, 0.3185], ["P", 0.875, 0.375, 0.3185], ["P", 0.625, 0.625, 0.3185], ["P", 0.875, 0.875, 0.3185], ["In", 0.0, 0.0, 0.273], ["In", 0.25, 0.25, 0.273], ["In", 0.0, 0.5, 0.273], ["In", 0.25, 0.75, 0.273], ["In", 0.5, 0.0, 0.273], ["In", 0.75, 0.25, 0.273], ["In", 0.5, 0.5, 0.273], ["In", 0.75, 0.75, 0.273], ["P", 0.125, 0.375, 0.2275], ["P", 0.375, 0.125, 0.2275], ["P", 0.125, 0.875, 0.2275], ["P", 0.375, 0.625, 0.2275], ["P", 0.625, 0.375, 0.2275], ["P", 0.875, 0.125, 0.2275], ["P", 0.625, 0.875, 0.2275], ["P", 0.875, 0.625, 0.2275], ["In", 0.0, 0.25, 0.182], ["In", 0.25, 0.0, 0.182], ["In", 0.0, 0.75, 0.182], ["In", 0.25, 0.5, 0.182], ["In", 0.5, 0.25, 0.182], ["In", 0.75, 0.0, 0.182], ["In", 0.5, 0.75, 0.182], ["In", 0.75, 0.5, 0.182], ["P", 0.125, 0.125, 0.1365], ["P", 0.375, 0.375, 0.1365], ["P", 0.125, 0.625, 0.1365], ["P", 0.375, 0.875, 0.1365], ["P", 0.625, 0.125, 0.1365], ["P", 0.875, 0.375, 0.1365], ["P", 0.625, 0.625, 0.1365], ["P", 0.875, 0.875, 0.1365], ["In", 0.0108, 0.9903, 0.0917], ["In", 0.2547, 0.2469, 0.0933], ["In", 0.0027, 0.5042, 0.0893], ["In", 0.2613, 0.7397, 0.0883], ["In", 0.507, 0.9919, 0.092], ["In", 0.7521, 0.2497, 0.0925], ["In", 0.5078, 0.4968, 0.0892], ["In", 0.7603, 0.7406, 0.0905], ["P", 0.1388, 0.3766, 0.0476], ["P", 0.3907, 0.1287, 0.049], ["P", 0.1339, 0.8656, 0.0425], ["P", 0.3965, 0.623, 0.039], ["P", 0.6453, 0.3754, 0.0414], ["P", 0.8912, 0.1325, 0.0526], ["P", 0.636, 0.869, 0.0469], ["P", 0.8895, 0.6307, 0.0397], ["In", 0.0066, 0.255, 0.0043], ["In", 0.2403, 0.0266, 0.01], ["In", 0.9949, 0.7727, 0.9879], ["In", 0.2945, 0.4524, 0.0028], ["In", 0.5197, 0.2475, 0.0005], ["In", 0.778, 0.9959, 0.0115], ["In", 0.5538, 0.7346, 0.9921], ["In", 0.7688, 0.5021, 0.992], ["O", 0.1479, 0.2164, 0.7475], ["Al", 0.6618, 0.7331, 0.8351], ["N", 0.504, 0.7606, 0.8446], ["Al", 0.9152, 0.4189, 0.9214], ["O", 0.0276, 0.2464, 0.8147], ["Al", 0.7747, 0.1452, 0.7299], ["O", 0.0718, 0.4419, 0.5047], ["Al", 0.0152, 0.6494, 0.6178], ["N", 0.3824, 0.312, 0.9622], ["O", 0.0721, 0.8577, 0.5536], ["Al", 0.7767, 0.913, 0.7722], ["Al", 0.2982, 0.4016, 0.6981], ["O", 0.7044, 0.6724, 0.8827], ["Al", 0.287, 0.0348, 0.7124], ["Al", 0.2636, 0.4161, 0.5971], ["O", 0.8984, 0.4784, 0.8125], ["Al", 0.5957, 0.2925, 0.7769], ["Al", 0.2477, 0.6633, 0.9226], ["Al", 0.5263, 0.1318, 0.8534], ["O", 0.691, 0.2419, 0.5951], ["O", 0.8688, 0.0539, 0.5719], ["Al", 0.401, 0.4652, 0.7609], ["O", 0.3004, 0.8006, 0.5643], ["Al", 0.9214, 0.9579, 0.6958], ["O", 0.2707, 0.869, 0.8467], ["O", 0.4065, 0.1818, 0.8832], ["O", 0.9145, 0.1887, 0.7453], ["O", 0.6985, 0.9497, 0.5359], ["Al", 0.6077, 0.827, 0.5507], ["O", 0.7317, 0.5611, 0.5652], ["O", 0.0142, 0.0019, 0.753], ["O", 0.1364, 0.7945, 0.7818], ["Al", 0.6921, 0.4935, 0.6153], ["Al", 0.5087, 0.0656, 0.7619], ["O", 0.8345, 0.6057, 0.7186], ["O", 0.8904, 0.8078, 0.7694], ["Al", 0.0282, 0.1927, 0.867], ["O", 0.4303, 0.9522, 0.8846], ["Al", 0.1331, 0.5609, 0.5313], ["Al", 0.0268, 0.8554, 0.7553], ["Al", 0.8005, 0.6729, 0.5404], ["O", 0.5006, 0.6654, 0.7571], ["Al", 0.6626, 0.5314, 0.9039], ["Al", 0.2715, 0.5051, 0.8392], ["O", 0.0746, 0.1084, 0.6012], ["Al", 0.417, 0.897, 0.8265], ["N", 0.7504, 0.0666, 0.955], ["O", 0.9382, 0.3905, 0.9735], ["Al", 0.6532, 0.1753, 0.6446], ["O", 0.1376, 0.442, 0.8257], ["O", 0.2886, 0.672, 0.7967], ["O", 0.9304, 0.9344, 0.9771], ["O", 0.9831, 0.5354, 0.8925], ["Al", 0.0116, 0.7651, 0.5179], ["Al", 0.8124, 0.1989, 0.565], ["Al", 0.9672, 0.1091, 0.7896], ["O", 0.9668, 0.3273, 0.8833], ["O", 0.5166, 0.2442, 0.6376], ["O", 0.8487, 0.8003, 0.5658], ["O", 0.5127, 0.1599, 0.5554], ["Al", 0.0919, 0.4203, 0.653], ["O", 0.0812, 0.1891, 0.4781], ["O", 0.7965, 0.992, 0.7246], ["O", 0.3071, 0.3945, 0.8782], ["O", 0.5195, 0.462, 0.9019], ["Al", 0.0216, 0.9281, 0.8695], ["Al", 0.7637, 0.9905, 0.8508], ["O", 0.1959, 0.9226, 0.6332], ["Al", 0.1703, 0.8327, 0.5908], ["Al", 0.3615, 0.1623, 0.5623], ["N", 0.7482, 0.2227, 0.6835], ["Al", 0.1463, 0.322, 0.7878], ["O", 0.8709, 0.9271, 0.6415], ["Al", 0.7557, 0.4887, 0.8071], ["Al", 0.1896, 0.0698, 0.6319], ["O", 0.2737, 0.2488, 0.8098], ["O", 0.0052, 0.5386, 0.6543], ["N", 0.2779, 0.538, 0.556], ["O", 0.772, 0.4515, 0.9275], ["O", 0.6875, 0.4001, 0.7732], ["O", 0.2262, 0.6295, 0.8694], ["Al", 0.2857, 0.2522, 0.8617], ["Al", 0.4388, 0.6606, 0.8059], ["Al", 0.3875, 0.4269, 0.9224], ["N", 0.6063, 0.8497, 0.9345], ["Al", 0.9982, 0.4401, 0.8463], ["O", 0.8213, 0.0439, 0.8041], ["Al", 0.8844, 0.0217, 0.9349], ["Al", 0.5318, 0.4203, 0.8471], ["Al", 0.9987, 0.3063, 0.4969], ["O", 0.3377, 0.2616, 0.6932], ["Al", 0.9995, 0.6813, 0.9022], ["O", 0.633, 0.1559, 0.759], ["O", 0.5764, 0.4379, 0.586], ["O", 0.3997, 0.8518, 0.7729], ["O", 0.0256, 0.0507, 0.8389], ["O", 0.9867, 0.1206, 0.9173], ["O", 0.5546, 0.2709, 0.832], ["Al", 0.5534, 0.7111, 0.6378], ["O", 0.4021, 0.5113, 0.7065], ["N", 0.3685, 0.3232, 0.5684], ["O", 0.034, 0.6196, 0.566], ["O", 0.2892, 0.0462, 0.9424], ["O", 0.4995, 0.9246, 0.5397], ["N", 0.2533, 0.4042, 0.7522], ["O", 0.8838, 0.7314, 0.9334], ["Al", 0.0296, 0.2455, 0.5885], ["O", 0.6808, 0.7294, 0.5139], ["O", 0.353, 0.8736, 0.4784], ["O", 0.9699, 0.0849, 0.6743], ["Al", 0.8458, 0.937, 0.5394], ["O", 0.2358, 0.8995, 0.7186], ["O", 0.5504, 0.9575, 0.7304], ["O", 0.1178, 0.3582, 0.6009], ["Al", 0.3636, 0.6658, 0.5765], ["O", 0.6436, 0.5993, 0.6466], ["O", 0.6464, 0.0605, 0.8772], ["Al", 0.4857, 0.8161, 0.8988], ["O", 0.5014, 0.4916, 0.5101], ["O", 0.1331, 0.9513, 0.9071], ["O", 0.3077, 0.1446, 0.6134], ["O", 0.9027, 0.6586, 0.5021], ["O", 0.7318, 0.1763, 0.5199], ["O", 0.8985, 0.2244, 0.6155], ["O", 0.6506, 0.8007, 0.6055], ["O", 0.5188, 0.1103, 0.9544], ["O", 0.023, 0.8398, 0.6996], ["O", 0.1265, 0.1394, 0.9818], ["Al", 0.3885, 0.1606, 0.9366], ["O", 0.1327, 0.7315, 0.63], ["O", 0.4913, 0.0321, 0.8145], ["N", 0.918, 0.8901, 0.491], ["N", 0.2419, 0.4709, 0.6513], ["Al", 0.2847, 0.9203, 0.9002], ["Al", 0.3239, 0.6021, 0.6731], ["Al", 0.3688, 0.4277, 0.5265], ["Al", 0.1874, 0.7471, 0.8318], ["Al", 0.8597, 0.3024, 0.6617], ["O", 0.299, 0.0506, 0.5368], ["Al", 0.3966, 0.1771, 0.6558], ["O", 0.0474, 0.7774, 0.8614], ["O", 0.509, 0.6797, 0.562], ["O", 0.1722, 0.1918, 0.889], ["N", 0.424, 0.5042, 0.8173], ["Al", 0.7903, 0.6965, 0.7554], ["O", 0.8078, 0.4414, 0.6446], ["O", 0.5253, 0.8062, 0.6792], ["Al", 0.584, 0.5543, 0.5485], ["O", 0.3413, 0.7846, 0.9231], ["O", 0.8803, 0.354, 0.469], ["O", 0.8726, 0.946, 0.8865], ["O", 0.5821, 0.0954, 0.4731], ["O", 0.9461, 0.2627, 0.5444], ["Al", 0.6085, 0.0717, 0.5257], ["O", 0.7174, 0.8693, 0.8247], ["Al", 0.623, 0.0155, 0.932], ["O", 0.6864, 0.8031, 0.7481], ["Al", 0.3174, 0.2501, 0.7541], ["Al", 0.5369, 0.8011, 0.7381], ["O", 0.13, 0.681, 0.4952], ["O", 0.0103, 0.3138, 0.6783], ["O", 0.3104, 0.5414, 0.9451], ["O", 0.3666, 0.1053, 0.7509], ["O", 0.2496, 0.7041, 0.7023], ["Al", 0.5332, 0.9589, 0.6763], ["O", 0.621, 0.0325, 0.6447], ["O", 0.8719, 0.6871, 0.6335], ["O", 0.4018, 0.6613, 0.6305], ["Al", 0.8584, 0.5705, 0.6697], ["Al", 0.0469, 0.1773, 0.7101], ["O", 0.3361, 0.3771, 0.4768], ["Al", 0.9325, 0.0629, 0.622], ["O", 0.4022, 0.036, 0.6749], ["O", 0.1092, 0.6972, 0.9413], ["Al", 0.3549, 0.9163, 0.5309], ["Al", 0.7303, 0.7394, 0.9301], ["N", 0.6605, 0.6218, 0.9606], ["O", 0.1793, 0.1048, 0.6838], ["O", 0.7287, 0.6379, 0.8], ["Al", 0.8, 0.8128, 0.6181], ["O", 0.6705, 0.4722, 0.852], ["Al", 0.2722, 0.7795, 0.7532], ["Al", 0.1641, 0.8205, 0.6771], ["O", 0.4608, 0.3235, 0.7581], ["Al", 0.5396, 0.289, 0.5853], ["Al", 0.1348, 0.0936, 0.9296]]}, "structure_after_r2scan": {"lattice_angstrom": [[11.81, 0.0, 0.0], [0.0, 11.81, 0.0], [0.0, 0.0, 32.446]], "sites_fractional": [["In", 0.9967, 0.0196, 0.4583], ["In", 0.2202, 0.259, 0.4478], ["In", 0.9532, 0.5128, 0.4577], ["In", 0.2352, 0.7546, 0.4528], ["In", 0.467, 0.9814, 0.4489], ["In", 0.7299, 0.2276, 0.4602], ["In", 0.4642, 0.4677, 0.447], ["In", 0.7769, 0.79, 0.4609], ["P", 0.1013, 0.3942, 0.4067], ["P", 0.354, 0.1271, 0.4088], ["P", 0.1139, 0.885, 0.4101], ["P", 0.3634, 0.6252, 0.4101], ["P", 0.6203, 0.3641, 0.4117], ["P", 0.8626, 0.1231, 0.4099], ["P", 0.6193, 0.8681, 0.4118], ["P", 0.8557, 0.6403, 0.408], ["In", 0.9937, 0.248, 0.365], ["In", 0.2436, 0.9962, 0.3624], ["In", 0.9978, 0.7499, 0.364], ["In", 0.2435, 0.4962, 0.3629], ["In", 0.4937, 0.2427, 0.3644], ["In", 0.743, 0.9938, 0.3648], ["In", 0.499, 0.745, 0.3646], ["In", 0.7444, 0.496, 0.3647], ["P", 0.125, 0.125, 0.3185], ["P", 0.375, 0.375, 0.3185], ["P", 0.125, 0.625, 0.3185], ["P", 0.375, 0.875, 0.3185], ["P", 0.625, 0.125, 0.3185], ["P", 0.875, 0.375, 0.3185], ["P", 0.625, 0.625, 0.3185], ["P", 0.875, 0.875, 0.3185], ["In", 0.0, 0.0, 0.273], ["In", 0.25, 0.25, 0.273], ["In", 0.0, 0.5, 0.273], ["In", 0.25, 0.75, 0.273], ["In", 0.5, 0.0, 0.273], ["In", 0.75, 0.25, 0.273], ["In", 0.5, 0.5, 0.273], ["In", 0.75, 0.75, 0.273], ["P", 0.125, 0.375, 0.2275], ["P", 0.375, 0.125, 0.2275], ["P", 0.125, 0.875, 0.2275], ["P", 0.375, 0.625, 0.2275], ["P", 0.625, 0.375, 0.2275], ["P", 0.875, 0.125, 0.2275], ["P", 0.625, 0.875, 0.2275], ["P", 0.875, 0.625, 0.2275], ["In", 0.0, 0.25, 0.182], ["In", 0.25, 0.0, 0.182], ["In", 0.0, 0.75, 0.182], ["In", 0.25, 0.5, 0.182], ["In", 0.5, 0.25, 0.182], ["In", 0.75, 0.0, 0.182], ["In", 0.5, 0.75, 0.182], ["In", 0.75, 0.5, 0.182], ["P", 0.125, 0.125, 0.1365], ["P", 0.375, 0.375, 0.1365], ["P", 0.125, 0.625, 0.1365], ["P", 0.375, 0.875, 0.1365], ["P", 0.625, 0.125, 0.1365], ["P", 0.875, 0.375, 0.1365], ["P", 0.625, 0.625, 0.1365], ["P", 0.875, 0.875, 0.1365], ["In", 0.0113, 0.9894, 0.0914], ["In", 0.254, 0.2469, 0.0932], ["In", 0.0023, 0.5035, 0.0893], ["In", 0.2602, 0.7399, 0.0884], ["In", 0.5064, 0.9919, 0.0924], ["In", 0.7518, 0.2494, 0.0925], ["In", 0.5073, 0.4969, 0.089], ["In", 0.7598, 0.7401, 0.0904], ["P", 0.1341, 0.3732, 0.0477], ["P", 0.3893, 0.1279, 0.0494], ["P", 0.1322, 0.8639, 0.0422], ["P", 0.392, 0.6203, 0.0391], ["P", 0.6432, 0.3746, 0.0416], ["P", 0.8894, 0.1308, 0.053], ["P", 0.6318, 0.8664, 0.0474], ["P", 0.8881, 0.6292, 0.0398], ["In", 0.0014, 0.2529, 0.0036], ["In", 0.2382, 0.0262, 0.0102], ["In", 0.9902, 0.7717, 0.988], ["In", 0.2899, 0.4488, 0.0032], ["In", 0.5166, 0.2464, 0.0007], ["In", 0.773, 0.9948, 0.0124], ["In", 0.5468, 0.7324, 0.9926], ["In", 0.7643, 0.5023, 0.9923], ["O", 0.1406, 0.2143, 0.7486], ["Al", 0.6545, 0.7318, 0.8364], ["N", 0.497, 0.7586, 0.8458], ["Al", 0.9095, 0.4181, 0.9219], ["O", 0.0213, 0.2441, 0.8157], ["Al", 0.7667, 0.1437, 0.731], ["O", 0.0655, 0.4411, 0.5059], ["Al", 0.0068, 0.6485, 0.6188], ["N", 0.377, 0.3101, 0.9629], ["O", 0.0654, 0.8563, 0.5548], ["Al", 0.7692, 0.9124, 0.7735], ["Al", 0.2898, 0.401, 0.6994], ["O", 0.6964, 0.6706, 0.8839], ["Al", 0.2783, 0.0337, 0.7139], ["Al", 0.256, 0.4144, 0.5983], ["O", 0.8914, 0.4755, 0.8129], ["Al", 0.5883, 0.2913, 0.778], ["Al", 0.2406, 0.6608, 0.9234], ["Al", 0.5204, 0.1308, 0.8545], ["O", 0.6829, 0.2395, 0.596], ["O", 0.8604, 0.0518, 0.5735], ["Al", 0.3945, 0.4634, 0.762], ["O", 0.293, 0.7997, 0.5656], ["Al", 0.9141, 0.9564, 0.6975], ["O", 0.263, 0.8661, 0.8479], ["O", 0.4003, 0.1799, 0.8841], ["O", 0.9069, 0.1869, 0.7465], ["O", 0.6909, 0.9482, 0.5366], ["Al", 0.599, 0.8251, 0.551], ["O", 0.7225, 0.5595, 0.5662], ["O", 0.0062, 0.9994, 0.7544], ["O", 0.1291, 0.7918, 0.7828], ["Al", 0.6834, 0.4916, 0.6167], ["Al", 0.5008, 0.0646, 0.7634], ["O", 0.827, 0.6054, 0.7197], ["O", 0.8827, 0.8065, 0.7708], ["Al", 0.0215, 0.1912, 0.8681], ["O", 0.4229, 0.9485, 0.8855], ["Al", 0.1268, 0.56, 0.5326], ["Al", 0.0194, 0.8534, 0.7568], ["Al", 0.7916, 0.6712, 0.5416], ["O", 0.4941, 0.6645, 0.7582], ["Al", 0.6563, 0.5295, 0.9051], ["Al", 0.2649, 0.5035, 0.8398], ["O", 0.0658, 0.1056, 0.6028], ["Al", 0.4098, 0.895, 0.828], ["N", 0.7445, 0.0659, 0.956], ["O", 0.9366, 0.3909, 0.9738], ["Al", 0.645, 0.1731, 0.6457], ["O", 0.131, 0.4396, 0.8267], ["O", 0.2817, 0.6695, 0.7977], ["O", 0.9258, 0.9334, 0.9782], ["O", 0.9757, 0.5339, 0.8926], ["Al", 0.0039, 0.7616, 0.5201], ["Al", 0.8053, 0.1974, 0.5665], ["Al", 0.9603, 0.1076, 0.7908], ["O", 0.9597, 0.3254, 0.8839], ["O", 0.5081, 0.2408, 0.6384], ["O", 0.8402, 0.7987, 0.5669], ["O", 0.5052, 0.1587, 0.5559], ["Al", 0.0836, 0.4188, 0.6539], ["O", 0.075, 0.1891, 0.4786], ["O", 0.7888, 0.991, 0.726], ["O", 0.3011, 0.3926, 0.879], ["O", 0.5135, 0.4608, 0.9032], ["Al", 0.0152, 0.9263, 0.8705], ["Al", 0.7571, 0.9893, 0.8522], ["O", 0.1894, 0.9208, 0.6346], ["Al", 0.1629, 0.8313, 0.5923], ["Al", 0.3538, 0.161, 0.5635], ["N", 0.7396, 0.221, 0.6846], ["Al", 0.1395, 0.32, 0.7888], ["O", 0.8627, 0.9249, 0.643], ["Al", 0.7488, 0.4877, 0.8082], ["Al", 0.1813, 0.0677, 0.6333], ["O", 0.2667, 0.2468, 0.8109], ["O", 0.9967, 0.5369, 0.6547], ["N", 0.2717, 0.5364, 0.557], ["O", 0.7661, 0.4492, 0.9285], ["O", 0.6784, 0.4003, 0.7747], ["O", 0.2191, 0.6274, 0.8702], ["Al", 0.2796, 0.2505, 0.8627], ["Al", 0.4322, 0.659, 0.8068], ["Al", 0.3811, 0.4252, 0.9231], ["N", 0.5998, 0.848, 0.9357], ["Al", 0.9912, 0.4372, 0.8468], ["O", 0.8147, 0.0423, 0.8055], ["Al", 0.8788, 0.0207, 0.9361], ["Al", 0.5258, 0.419, 0.8482], ["Al", 0.9924, 0.3056, 0.4984], ["O", 0.3293, 0.2613, 0.694], ["Al", 0.9923, 0.6793, 0.9028], ["O", 0.6258, 0.1543, 0.7604], ["O", 0.5672, 0.4363, 0.5875], ["O", 0.3924, 0.8496, 0.7744], ["O", 0.019, 0.0491, 0.8402], ["O", 0.981, 0.1203, 0.9189], ["O", 0.5486, 0.2698, 0.8332], ["Al", 0.5462, 0.7107, 0.6397], ["O", 0.3946, 0.5098, 0.7075], ["N", 0.3599, 0.3211, 0.5694], ["O", 0.0275, 0.6216, 0.5666], ["O", 0.2837, 0.0441, 0.943], ["O", 0.4918, 0.923, 0.5391], ["N", 0.2467, 0.4025, 0.7535], ["O", 0.8771, 0.7293, 0.9343], ["Al", 0.022, 0.2428, 0.5898], ["O", 0.6742, 0.7293, 0.5144], ["O", 0.3433, 0.8729, 0.4793], ["O", 0.9622, 0.0831, 0.6758], ["Al", 0.8382, 0.9357, 0.5407], ["O", 0.2283, 0.8982, 0.7201], ["O", 0.5422, 0.9569, 0.7318], ["O", 0.1103, 0.3559, 0.602], ["Al", 0.3566, 0.6646, 0.5774], ["O", 0.6366, 0.5989, 0.6476], ["O", 0.6396, 0.0593, 0.8783], ["Al", 0.4789, 0.8136, 0.9], ["O", 0.496, 0.4873, 0.5109], ["O", 0.1262, 0.9494, 0.9083], ["O", 0.2992, 0.142, 0.6145], ["O", 0.8941, 0.6569, 0.5033], ["O", 0.7267, 0.1745, 0.5208], ["O", 0.8908, 0.2234, 0.6166], ["O", 0.6414, 0.7988, 0.606], ["O", 0.5124, 0.1077, 0.9558], ["O", 0.016, 0.8385, 0.7009], ["O", 0.1223, 0.137, 0.9828], ["Al", 0.383, 0.1591, 0.9375], ["O", 0.1241, 0.7304, 0.6313], ["O", 0.4832, 0.0309, 0.8158], ["N", 0.9117, 0.8878, 0.4925], ["N", 0.2336, 0.4703, 0.6524], ["Al", 0.2776, 0.9174, 0.9013], ["Al", 0.3175, 0.6007, 0.6741], ["Al", 0.3622, 0.4251, 0.5275], ["Al", 0.18, 0.7445, 0.8327], ["Al", 0.8512, 0.3009, 0.6629], ["O", 0.2919, 0.0502, 0.5371], ["Al", 0.3876, 0.1755, 0.6569], ["O", 0.0398, 0.776, 0.8622], ["O", 0.5001, 0.6784, 0.561], ["O", 0.1658, 0.1908, 0.89], ["N", 0.4177, 0.5026, 0.8183], ["Al", 0.7826, 0.6956, 0.7567], ["O", 0.7995, 0.4401, 0.6457], ["O", 0.5171, 0.8055, 0.6807], ["Al", 0.5752, 0.5518, 0.5497], ["O", 0.3341, 0.782, 0.9245], ["O", 0.8745, 0.3536, 0.4702], ["O", 0.8667, 0.9449, 0.8876], ["O", 0.5774, 0.0946, 0.474], ["O", 0.9397, 0.2597, 0.5454], ["Al", 0.6026, 0.0713, 0.5268], ["O", 0.7101, 0.8683, 0.8261], ["Al", 0.617, 0.0138, 0.9331], ["O", 0.6791, 0.8023, 0.7494], ["Al", 0.3101, 0.2484, 0.7552], ["Al", 0.5295, 0.8004, 0.7397], ["O", 0.1219, 0.6791, 0.4958], ["O", 0.0024, 0.3124, 0.6793], ["O", 0.3038, 0.5393, 0.9459], ["O", 0.3591, 0.1041, 0.7519], ["O", 0.2433, 0.703, 0.7032], ["Al", 0.5247, 0.958, 0.6779], ["O", 0.6125, 0.0303, 0.6459], ["O", 0.8635, 0.6855, 0.6343], ["O", 0.3959, 0.6597, 0.6313], ["Al", 0.8503, 0.5692, 0.6707], ["Al", 0.039, 0.1762, 0.7114], ["O", 0.3297, 0.3763, 0.4773], ["Al", 0.9234, 0.0609, 0.6238], ["O", 0.3934, 0.0345, 0.6762], ["O", 0.1023, 0.6947, 0.9417], ["Al", 0.3464, 0.9149, 0.532], ["Al", 0.7238, 0.7375, 0.931], ["N", 0.6545, 0.62, 0.9616], ["O", 0.1714, 0.1033, 0.6849], ["O", 0.7224, 0.6369, 0.8014], ["Al", 0.791, 0.8112, 0.6193], ["O", 0.6644, 0.4707, 0.8533], ["Al", 0.2651, 0.7776, 0.7545], ["Al", 0.1569, 0.8189, 0.6786], ["O", 0.4534, 0.3213, 0.7594], ["Al", 0.5312, 0.2871, 0.5865], ["Al", 0.1291, 0.0919, 0.9305]]}, "definitions": "The barrier for holes is the channel's valence edge less the insulator's, and that for electrons is the insulator's conduction edge less the channel's. By our own rule, the glass's valence edge passes over one filled level for every 20 anions, which in oxides usually puts it 0.2 to 0.7 eV under the highest, and with nitrogen can put it further. Its conduction edge passes over up to as many empty levels that are spread over fewer than ten atoms.", "run_times": ["r²SCAN and HSE06 on the channel's crystal in our DFT code (8 atoms): 28 s on 16 vCPUs (AMD EPYC).", "melt, quench and vibrations of the glass with PET-MAD, 6 runs (124 atoms): 1,336 to 3,092 s each on 4 vCPUs (AMD EPYC, Intel Xeon).", "r²SCAN relaxation of the glass in our DFT code, 6 runs (124 atoms): 96 to 401 s each on 16 vCPUs (AMD EPYC, Intel Xeon).", "levels of the glass in our DFT code, once with HSE06 and twice with dielectric-dependent PBE0, 6 runs (124 atoms): 102 to 258 s each on 16 vCPUs (AMD EPYC, Intel Xeon).", "melt and quench of the insulator on the channel with PET-MAD, 10 runs (274 atoms): 661 to 2,540 s each on 16 vCPUs (AMD EPYC, Intel Xeon).", "r²SCAN relaxation of the stack in our DFT code, 10 runs (274 atoms): 123 to 276 s each on 16 vCPUs (AMD EPYC, Intel Xeon)."]}